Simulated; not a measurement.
{"formula": "La4GaSbN", "space_group": "Cmcm", "property": "electric field gradients and quadrupole couplings", "method": {"name": "r²SCAN+rVV10", "program": "dft", "known_error": "In our tests on 74 crystals, 83 quadrupole couplings of various elements lay typically 10% from the measured ones, and within 25% four times in five, though small ones can be far off."}, "notes": ["The gradients are for atoms at rest. Vzz is the tensor's principal value of largest size. A coupling is the size of eQVzz/h, for the isotope's tabulated quadrupole moment Q (Stone, IAEA, INDC(NDS)-0833, 2021). A site's number counts its element's sites in the structure's order.", "Spin–orbit coupling is left out, which can move the gradients at and beside Sb. In our tests it moved some heavy elements' by next to nothing, and Bi's in Bi₂Se₃ by over half."], "caution": "Some of these results are doubtful; see the notes after them.", "values": {"sites": {"La1": {"Vzz_1e21_V_per_m2": -12.0, "asymmetry": 0.23, "isotope": "139La", "quadrupole_coupling_size_MHz": 59.8, "highest_NQR_line_MHz": 12.7}, "La2": {"Vzz_1e21_V_per_m2": -5.26, "asymmetry": 0.7, "isotope": "139La", "quadrupole_coupling_size_MHz": 26.2, "highest_NQR_line_MHz": 5.33}, "La3": {"Vzz_1e21_V_per_m2": -31.1, "asymmetry": 0.15, "isotope": "139La", "quadrupole_coupling_size_MHz": 155, "highest_NQR_line_MHz": 33.1}, "Ga": {"Vzz_1e21_V_per_m2": -1.06, "asymmetry": 0.3, "isotope": "69Ga", "quadrupole_coupling_size_MHz": 4.4, "highest_NQR_line_MHz": 2.23}, "Sb": {"Vzz_1e21_V_per_m2": -9.38, "asymmetry": 0.33, "Vzz_axis": "along b (towards a neighbouring La)", "isotope": "121Sb", "quadrupole_coupling_size_MHz": 123, "highest_NQR_line_MHz": 36.2}, "N": {"Vzz_1e21_V_per_m2": 3.86, "asymmetry": 0.04, "isotope": "14N", "quadrupole_coupling_size_MHz": 1.91, "highest_NQR_line_MHz": 1.45}}}, "structure": {"cell": {"a": 6.962, "b": 16.434, "c": 6.996}, "sites": [["La", "4c", 0, 0.0778, 0.25], ["La", "4c", 0, 0.4132, 0.25], ["La", "8d", 0.25, 0.25, 0], ["Ga", "4c", 0, 0.8837, 0.25], ["Sb", "4c", 0, 0.6081, 0.25], ["N", "4c", 0, 0.2365, 0.25]], "relaxed_in": "r²SCAN+rVV10", "starting_structure": "a calculated one from the Alexandria database"}, "ground_state": {"method": "r²SCAN+rVV10", "program": "dft", "energy_above_hull_meV_per_atom": 70, "magnetic_order": "none"}, "notes_on_the_results": {"notes": ["By Löwdin's projections, Sb's p orbital along the axis of Vzz holds 1.30 electrons, and the two across it 1.27 each on average. These counts move charge from anions to cations, so they compare only between sites with like neighbours, and to about 0.03 electron. In our tests an imbalance of under 0.2 electron followed the gradient poorly.", "At La1, La2, La3, Ga and N, a coarser mesh of k-points may change the gradient by up to a quarter, or by 0.04 × 10²¹ V/m² where it is small.", "The remaining notes are on the crystal's structure and ground state.", "Started from a learned potential's guess instead, DFT relaxes the crystal into another form, with space group Cmcm and 28.89 Å³ per atom, which is 7 meV per atom lower, and which the energy above the hull doesn't count."]}, "run_times": {"this_property": ["r²SCAN+rVV10 single point with electric field gradients, 2 runs (14 atoms): 20 s (216 k-points) and 28 s (480 k-points) on 16 vCPUs (AMD EPYC).", "r²SCAN+rVV10 single point (14 atoms, 216 k-points): 32 s on 16 vCPUs (AMD EPYC).", "Together these used 21 vCPU-minutes."]}}